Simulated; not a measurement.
{"series": "elimination from an adsorbed fragment, as the face changes (reaction: SiH₃* → SiH* + H₂(g); crystal: Si; cover of the other sites: H; site's atoms: Ge and Ge)", "what_changes": "the face", "about": "These values are gathered from the members' own records, and the series may have further members that aren't given here. A pair of members is compared in the methods that have both. The methods disagree on it if two put it in opposite orders, each by more than any stated margin, and it's otherwise too close to tell if one is within that margin. Signs are counted likewise. A percentage is null where the mean size is within the margin. Agreement between methods doesn't show that they're right.", "quantities": [{"quantity": "the barrier from the lowest earlier minimum on the surface to the saddle, in eV", "methods_and_checks": ["Plane-wave PAW DFT on slabs in the DFT code, with no zero-point terms. A learned potential proposed the structures, r²SCAN+rVV10 converged them, and any other method is a single point on those. This sort of step hasn't been checked against measurements. Where 17 of our saddles' energies from the gas were set against experiments, mostly for small molecules on silicon and metals, r²SCAN+rVV10 was off by 0.38 eV on average (70% of their mean size), and too low in 16. On the same structures the error was 0.30 eV (55%) in rev-vdW-DF2, 0.28 eV (51%) in RPBE. RPBE has no dispersion term, so can put a state that dispersion binds, as it does a large adsorbed molecule, far too high. The methods' agreement is therefore also counted without it. A value “on a cluster” is a hybrid's on the slab, corrected to the named method on a cluster that is cut from it, and so isn't independent of that hybrid's."], "members": [{"member": "(001)-2×1, at the two atoms of one dimer (Ge–SiH₃ and Ge–H)", "note": "Its own record lists a doubt.", "r²SCAN+rVV10": 2.15, "CCSD(T) on a cluster": 2.33, "HSE06-D3(BJ)": 2.19, "rev-vdW-DF2": 2.04, "RPBE": 2.12, "ωB97M-V": 2.28}, {"member": "(110), at two bonded surface atoms (Ge–SiH₃ and Ge–H)", "r²SCAN+rVV10": 2.13, "CCSD(T) on a cluster": 2.31, "HSE06-D3(BJ)": 2.15, "rev-vdW-DF2": 2.02, "RPBE": 2.05, "ωB97M-V": 2.25}], "agreement": {"margin": 0.03, "all methods but CCSD(T) on a cluster and RPBE": {"on_each_member's_sign": {"agree": 2, "disagree": 0}, "on_each_pair's_order": {"agree": 0, "disagree": 0, "too_close_to_tell": 1}}, "all methods": {"on_each_member's_sign": {"agree": 2, "disagree": 0}, "on_each_pair's_order": {"agree": 0, "disagree": 0, "too_close_to_tell": 1}}, "HSE06-D3(BJ) against r²SCAN+rVV10": {"on_each_member's_sign": {"agree": 2, "disagree": 0}, "on_each_pair's_order": {"agree": 0, "disagree": 0, "too_close_to_tell": 1}, "mean_difference": 0.03, "mean_absolute_difference_as_percent_of_the_mean_size": 1.4, "mean_absolute_difference_in_changes_between_members_as_percent_of_their_mean_size": null}, "rev-vdW-DF2 against r²SCAN+rVV10": {"on_each_member's_sign": {"agree": 2, "disagree": 0}, "on_each_pair's_order": {"agree": 0, "disagree": 0, "too_close_to_tell": 1}, "mean_difference": -0.11, "mean_absolute_difference_as_percent_of_the_mean_size": 5.1, "mean_absolute_difference_in_changes_between_members_as_percent_of_their_mean_size": null}, "ωB97M-V against r²SCAN+rVV10": {"on_each_member's_sign": {"agree": 2, "disagree": 0}, "on_each_pair's_order": {"agree": 0, "disagree": 0, "too_close_to_tell": 1}, "mean_difference": 0.125, "mean_absolute_difference_as_percent_of_the_mean_size": 5.8, "mean_absolute_difference_in_changes_between_members_as_percent_of_their_mean_size": null}, "CCSD(T) on a cluster against r²SCAN+rVV10": {"on_each_member's_sign": {"agree": 2, "disagree": 0}, "on_each_pair's_order": {"agree": 0, "disagree": 0, "too_close_to_tell": 1}, "mean_difference": 0.18, "mean_absolute_difference_as_percent_of_the_mean_size": 8.4, "mean_absolute_difference_in_changes_between_members_as_percent_of_their_mean_size": null}, "RPBE against r²SCAN+rVV10": {"on_each_member's_sign": {"agree": 2, "disagree": 0}, "on_each_pair's_order": {"agree": 0, "disagree": 0, "too_close_to_tell": 1}, "mean_difference": -0.055, "mean_absolute_difference_as_percent_of_the_mean_size": 2.6, "mean_absolute_difference_in_changes_between_members_as_percent_of_their_mean_size": null}}}, {"quantity": "the largest rise on the whole way from the reactants to the products, any desorption included, in eV", "methods_and_checks": ["Plane-wave PAW DFT on slabs in the DFT code, with no zero-point terms. A learned potential proposed the structures, r²SCAN+rVV10 converged them, and any other method is a single point on those. This sort of step hasn't been checked against measurements. Where 17 of our saddles' energies from the gas were set against experiments, mostly for small molecules on silicon and metals, r²SCAN+rVV10 was off by 0.38 eV on average (70% of their mean size), and too low in 16. On the same structures the error was 0.30 eV (55%) in rev-vdW-DF2, 0.28 eV (51%) in RPBE. RPBE has no dispersion term, so can put a state that dispersion binds, as it does a large adsorbed molecule, far too high. The methods' agreement is therefore also counted without it. A value “on a cluster” is a hybrid's on the slab, corrected to the named method on a cluster that is cut from it, and so isn't independent of that hybrid's."], "members": [{"member": "(001)-2×1, at the two atoms of one dimer (Ge–SiH₃ and Ge–H)", "note": "Its own record lists a doubt.", "r²SCAN+rVV10": 2.15, "CCSD(T) on a cluster": 2.33, "HSE06-D3(BJ)": 2.19, "rev-vdW-DF2": 2.04, "RPBE": 2.12, "ωB97M-V": 2.28}, {"member": "(110), at two bonded surface atoms (Ge–SiH₃ and Ge–H)", "r²SCAN+rVV10": 2.13, "CCSD(T) on a cluster": 2.31, "HSE06-D3(BJ)": 2.15, "rev-vdW-DF2": 2.02, "RPBE": 2.05, "ωB97M-V": 2.25}], "agreement": {"margin": 0.03, "all methods but CCSD(T) on a cluster and RPBE": {"on_each_member's_sign": {"agree": 2, "disagree": 0}, "on_each_pair's_order": {"agree": 0, "disagree": 0, "too_close_to_tell": 1}}, "all methods": {"on_each_member's_sign": {"agree": 2, "disagree": 0}, "on_each_pair's_order": {"agree": 0, "disagree": 0, "too_close_to_tell": 1}}, "HSE06-D3(BJ) against r²SCAN+rVV10": {"on_each_member's_sign": {"agree": 2, "disagree": 0}, "on_each_pair's_order": {"agree": 0, "disagree": 0, "too_close_to_tell": 1}, "mean_difference": 0.03, "mean_absolute_difference_as_percent_of_the_mean_size": 1.4, "mean_absolute_difference_in_changes_between_members_as_percent_of_their_mean_size": null}, "rev-vdW-DF2 against r²SCAN+rVV10": {"on_each_member's_sign": {"agree": 2, "disagree": 0}, "on_each_pair's_order": {"agree": 0, "disagree": 0, "too_close_to_tell": 1}, "mean_difference": -0.11, "mean_absolute_difference_as_percent_of_the_mean_size": 5.1, "mean_absolute_difference_in_changes_between_members_as_percent_of_their_mean_size": null}, "ωB97M-V against r²SCAN+rVV10": {"on_each_member's_sign": {"agree": 2, "disagree": 0}, "on_each_pair's_order": {"agree": 0, "disagree": 0, "too_close_to_tell": 1}, "mean_difference": 0.125, "mean_absolute_difference_as_percent_of_the_mean_size": 5.8, "mean_absolute_difference_in_changes_between_members_as_percent_of_their_mean_size": null}, "CCSD(T) on a cluster against r²SCAN+rVV10": {"on_each_member's_sign": {"agree": 2, "disagree": 0}, "on_each_pair's_order": {"agree": 0, "disagree": 0, "too_close_to_tell": 1}, "mean_difference": 0.18, "mean_absolute_difference_as_percent_of_the_mean_size": 8.4, "mean_absolute_difference_in_changes_between_members_as_percent_of_their_mean_size": null}, "RPBE against r²SCAN+rVV10": {"on_each_member's_sign": {"agree": 2, "disagree": 0}, "on_each_pair's_order": {"agree": 0, "disagree": 0, "too_close_to_tell": 1}, "mean_difference": -0.055, "mean_absolute_difference_as_percent_of_the_mean_size": 2.6, "mean_absolute_difference_in_changes_between_members_as_percent_of_their_mean_size": null}}}, {"quantity": "the reaction energy, in eV", "methods_and_checks": ["Plane-wave PAW DFT on slabs in the DFT code, with no zero-point terms. A learned potential proposed the structures, r²SCAN+rVV10 converged them, and any other method is a single point on those. This sort of step hasn't been checked against measurements. Where 17 of our saddles' energies from the gas were set against experiments, mostly for small molecules on silicon and metals, r²SCAN+rVV10 was off by 0.38 eV on average (70% of their mean size), and too low in 16. On the same structures the error was 0.30 eV (55%) in rev-vdW-DF2, 0.28 eV (51%) in RPBE. RPBE has no dispersion term, so can put a state that dispersion binds, as it does a large adsorbed molecule, far too high. The methods' agreement is therefore also counted without it. A value “on a cluster” is a hybrid's on the slab, corrected to the named method on a cluster that is cut from it, and so isn't independent of that hybrid's."], "members": [{"member": "(001)-2×1, at the two atoms of one dimer (Ge–SiH₃ and Ge–H)", "note": "Its own record lists a doubt.", "r²SCAN+rVV10": 1.99, "CCSD(T) on a cluster": 2.06, "HSE06-D3(BJ)": 1.97, "rev-vdW-DF2": 1.75, "RPBE": 1.78, "ωB97M-V": 2.14}, {"member": "(110), at two bonded surface atoms (Ge–SiH₃ and Ge–H)", "r²SCAN+rVV10": 2.04, "HSE06-D3(BJ)": 2.02, "rev-vdW-DF2": 1.76, "RPBE": 1.71, "ωB97M-V": 2.19}], "agreement": {"margin": 0.03, "all methods but CCSD(T) on a cluster and RPBE": {"on_each_member's_sign": {"agree": 2, "disagree": 0}, "on_each_pair's_order": {"agree": 0, "disagree": 0, "too_close_to_tell": 1}}, "all methods": {"on_each_member's_sign": {"agree": 2, "disagree": 0}, "on_each_pair's_order": {"agree": 0, "disagree": 1}}, "HSE06-D3(BJ) against r²SCAN+rVV10": {"on_each_member's_sign": {"agree": 2, "disagree": 0}, "on_each_pair's_order": {"agree": 1, "disagree": 0}, "mean_difference": -0.02, "mean_absolute_difference_as_percent_of_the_mean_size": 1.0, "mean_absolute_difference_in_changes_between_members_as_percent_of_their_mean_size": 0.0}, "rev-vdW-DF2 against r²SCAN+rVV10": {"on_each_member's_sign": {"agree": 2, "disagree": 0}, "on_each_pair's_order": {"agree": 0, "disagree": 0, "too_close_to_tell": 1}, "mean_difference": -0.26, "mean_absolute_difference_as_percent_of_the_mean_size": 12.9, "mean_absolute_difference_in_changes_between_members_as_percent_of_their_mean_size": 80.0}, "ωB97M-V against r²SCAN+rVV10": {"on_each_member's_sign": {"agree": 2, "disagree": 0}, "on_each_pair's_order": {"agree": 1, "disagree": 0}, "mean_difference": 0.15, "mean_absolute_difference_as_percent_of_the_mean_size": 7.4, "mean_absolute_difference_in_changes_between_members_as_percent_of_their_mean_size": 0.0}, "RPBE against r²SCAN+rVV10": {"on_each_member's_sign": {"agree": 2, "disagree": 0}, "on_each_pair's_order": {"agree": 0, "disagree": 1}, "mean_difference": -0.27, "mean_absolute_difference_as_percent_of_the_mean_size": 13.4, "mean_absolute_difference_in_changes_between_members_as_percent_of_their_mean_size": 240.0}}}]}